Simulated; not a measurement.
{"material": "amorphous LaScO₃", "nominal_atomic_percent": {"La": 20.0, "O": 60.0, "Sc": 20.0}, "how_its_cells_were_made": "The learned potential PET-MAD-S 1.6 cooled 6 melts of about 100 atoms (starting temperature 3600 to 4000 K) at 80 to 88 K/ps, with its pressure corrected to DFT's, to 45% of their starting temperature, and then to 300 K in a few ps. VASP, in r²SCAN+rVV10 without spin, then relaxed each glass's atoms and volume at 0 K. Springs kept the hot anions from pairing. So fast a quench leaves more disorder than a real glass has, and the composition may really crystallise or unmix.", "cell": "Number 2 of 6. One cell's values scatter about the glass's.", "atoms_in_the_cell": {"La": 20, "O": 60, "Sc": 20}, "structure": {"method": "A learned potential's quench, last relaxed in r²SCAN+rVV10 by our DFT code.", "cubic_cell_side_angstrom": 11.431, "positions_angstrom": {"La": [[2.08, 1.59, 3.76], [4.43, 0.13, 7.33], [8.08, 1.82, 0.1], [10.1, 7.46, 3.8], [9.65, 5.19, 1.09], [10.29, 4.2, 9.31], [9.53, 10.48, 9.62], [5.48, 7.64, 1.34], [1.83, 4.81, 7.08], [8.13, 1.92, 7.57], [2.67, 9.95, 10.25], [9.48, 6.75, 7.19], [0.03, 1.93, 0.59], [9.46, 1.25, 3.6], [1.35, 5.14, 3.68], [4.5, 3.55, 2.1], [0.88, 1.32, 8.39], [2.13, 8.71, 6.62], [5.06, 3.19, 5.55], [6.64, 9.41, 4.67]], "O": [[4.17, 11.3, 0.42], [5.84, 6.49, 10.41], [6.16, 7.19, 3.78], [3.51, 5.19, 8.64], [5.91, 3.96, 8.83], [10.65, 11.29, 5.0], [8.91, 2.39, 5.4], [7.87, 8.02, 0.91], [6.24, 10.04, 6.78], [2.43, 6.47, 5.56], [0.35, 0.41, 2.48], [5.34, 5.48, 5.99], [3.2, 2.53, 7.2], [9.04, 4.38, 7.35], [9.51, 2.78, 1.7], [10.88, 5.7, 5.36], [4.14, 3.8, 11.06], [7.62, 11.05, 3.12], [5.88, 2.0, 0.8], [6.25, 3.66, 3.72], [1.66, 6.35, 10.78], [3.42, 7.39, 2.95], [1.98, 2.88, 9.86], [1.6, 9.27, 2.14], [10.29, 1.89, 9.86], [7.67, 9.15, 9.67], [0.15, 5.93, 8.24], [7.47, 0.72, 9.53], [4.14, 8.77, 5.21], [0.16, 6.58, 2.17], [8.88, 5.6, 3.21], [2.2, 10.82, 7.92], [10.22, 9.48, 2.54], [3.15, 3.77, 4.22], [5.14, 9.74, 2.68], [0.03, 4.2, 0.1], [6.92, 10.91, 0.56], [2.24, 10.7, 4.57], [6.18, 5.3, 1.49], [9.81, 0.06, 7.63], [2.64, 5.29, 1.63], [10.56, 8.73, 8.09], [7.33, 6.97, 8.17], [4.34, 1.25, 9.53], [4.62, 7.55, 8.05], [8.79, 8.6, 5.58], [0.16, 8.78, 5.3], [4.39, 1.29, 3.3], [6.1, 1.53, 6.7], [9.72, 11.21, 0.52], [0.1, 3.18, 7.28], [9.73, 6.59, 10.18], [2.28, 2.5, 1.38], [0.21, 9.14, 10.84], [3.55, 8.03, 0.04], [4.9, 10.07, 9.23], [1.46, 0.36, 10.91], [0.2, 3.11, 4.21], [2.06, 8.07, 8.85], [8.12, 4.17, 10.85]], "Sc": [[0.42, 10.23, 3.87], [1.99, 7.24, 1.3], [10.15, 9.91, 6.38], [0.22, 7.47, 9.63], [7.85, 7.31, 10.32], [5.56, 0.21, 2.01], [2.06, 4.45, 11.33], [6.12, 4.55, 10.86], [5.77, 11.4, 10.41], [5.67, 5.8, 7.94], [3.33, 9.4, 3.37], [8.38, 9.96, 1.52], [0.07, 10.18, 1.09], [3.5, 6.93, 9.69], [6.19, 8.8, 8.28], [10.32, 3.76, 5.73], [4.0, 3.2, 9.0], [3.2, 1.54, 11.27], [6.97, 5.4, 3.36], [4.29, 6.84, 4.8]]}}, "density": {"method": "The volume that VASP's r²SCAN+rVV10 gave after the learned potential's quench.", "known_error": "It was 4% from the measured density (root mean square) in 45 oxide glasses and dense films.", "g_per_cm3": 5.16}, "thermal_conductivity": {"method": "Calculated by the harmonic theory of Allen and Feldman, in r²SCAN+rVV10 without spin, by our plane-wave PAW DFT code. That relaxed the cell's atoms again at its volume, to 0.003 eV/Å, and found its force constants by perturbation theory, at 500 eV and Γ. They were interpolated to 4×4×4 wavevectors, with the long-ranged forces of the Born charges. A mode's diffusivity sums its couplings to the others by the heat flux, and we gave that sum's delta function a Gaussian's standard deviation of 0.99 meV, which is four spacings of the lower half of the modes. The modes have Bose–Einstein statistics, and the structure is frozen at every temperature. Anharmonicity, the long free paths of sound waves, any electrons' heat and a film's interfaces are left out.", "known_error": "It usually reads low, and it failed its check on films. For about 55 bulk oxide glasses at room temperature, it gave a median 0.8 of the measured value, and 0.65 to 1.1 for eight in ten. About a quarter of those were measured as diffusivities, which we multiplied by our own heat capacities. For 19 oxide and nitride films the median was 0.8 too, but that range was 0.5 to 1.6, and it predicted the changes between one laboratory's films no better than assuming none. In–Zn and In–Ga–Zn oxides read 0.45 to 0.75, and no oxide of Hf or Zr could be checked. Other temperatures are nearly unchecked, and the cold values can be much lower still, as Si₃N₄'s was at 100 K.", "cautions": ["Some of these results are doubtful; see the notes after them."], "at_300_k_w_per_m_k": 0.84, "along_x_y_and_z_at_300_k_w_per_m_k": [0.812, 0.88, 0.827], "by_temperature_w_per_m_k": {"100 K": 0.439, "150 K": 0.602, "200 K": 0.715, "250 K": 0.789, "300 K": 0.84, "400 K": 0.9, "500 K": 0.931, "600 K": 0.95}, "notes_on_the_results": {"cautions": ["In this cell, some interpolated modes away from Γ are imaginary, and are left out."]}}, "dielectric_response": {"method": "Perturbation theory in r²SCAN+rVV10 by our DFT code, on a shifted 2×2×2 mesh, with the ions' part from the harmonic modes at Γ. One soft mode can dominate that part in a cell.", "known_error": "These weren't themselves checked against measurements. In 356 oxide cells both constants were a median 2% above those of a method in VASP, whose static constant erred by about 25% against measured oxides. That one was 1.6 to 1.8 times too high for five of nine films with much La or Zr, and only 0.4 to 0.6 of the four highest measured constants, those of Nb₂O₅, SrTa₂O₆, LaLuO₃ and a bismuth borate.", "electronic_dielectric_constant": 4.22, "static_dielectric_constant": 25.4, "mean_born_charges_e": {"La": 4.1, "O": -2.56, "Sc": 3.58}}, "run_times": ["r²SCAN+rVV10 relaxation, perturbation theory with a field and Allen–Feldman sums in our DFT code (100 atoms): 652 s on 16 vCPUs (AMD EPYC)."]}